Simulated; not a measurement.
{"formula": "Ca2MnAlSe5", "space_group": "Cmc2_1", "property": "Bader charges", "method": {"name": "r²SCAN, with Bader's analysis of the density", "program": "our DFT code", "known_error": "In our tests on over 100 crystals, our DFT code's and VASP's mean charges of an element differed by 0.01 e in the median, and by about 0.3 e at most, in perchlorates, where our DFT code's match a calculation with all the electrons."}, "notes": ["Sites are numbered by element in the order of the structure's list, and are given only where an element's atoms differ by 0.05 e or more.", "A Bader charge is not an oxidation state: in a salt it's usually smaller, and in an alloy it also counts how the atoms share the space.", "Our own script averages the atoms' charges, and gives any maximum of the density on a bond between two like atoms of a non-metal or metalloid to those atoms.", "Electrons between the atoms, as in an electride, count as an atom's unless the density has a maximum there.", "The remaining notes are on the crystal's structure and ground state.", "Without a U, r²SCAN can turn an insulating sulfide or selenide with moments into a metal, as r²SCAN did GaV₄S₈ in our tests, though most such metals had no gap in HSE06 either.", "r²SCAN can give a metal moments that are too large, or that the real one lacks, and can choose the wrong order."], "structure": {"cell": {"a": 3.89, "b": 17.545, "c": 12.613}, "sites": [["Ca", "4a", 0, 0.0999, 0], ["Ca", "4a", 0, 0.1263, 0.3391], ["Mn", "4a", 0, 0.2238, 0.6092], ["Al", "4a", 0, 0.4284, 0.2123], ["Se", "4a", 0, 0.0581, 0.6011], ["Se", "4a", 0, 0.2704, 0.9708], ["Se", "4a", 0, 0.2938, 0.2447], ["Se", "4a", 0, 0.3673, 0.6599], ["Se", "4a", 0, 0.4924, 0.3751]], "relaxed_in": "r²SCAN", "starting_structure": "a calculated one from the Alexandria database"}, "values": {"mean_charges_e": {"Ca": 1.52, "Mn": 1.19, "Al": 2.24, "Se": -1.29}, "charges_of_unlike_sites_e": {"Se1": -1.46, "Se2": -1.1, "Se3": -1.12, "Se4": -1.29, "Se5": -1.5}, "mean_basin_volumes_Å3": {"Ca": 14.3, "Mn": 11.9, "Al": 6.0, "Se": 33.7}}, "ground_state": {"method": "r²SCAN", "program": "our DFT code", "energy_above_hull_meV_per_atom": 70, "magnetic_order": "ferromagnetic"}, "run_times": {"this_property": ["Our DFT code, r²SCAN single point with Bader charges (18 atoms, 320 k-points, spin-polarised): 2.8 min on 16 vCPUs (AMD EPYC)."]}}